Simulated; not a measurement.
{"film": "amorphous TiO₂", "gas": "CH₃OH", "bond": "Ti–O", "reaction": "Ti–O + CH₃OH → Ti–OCH₃ + H–O", "method": "Plane-wave PAW DFT in VASP 6.6.1, at Γ, in fixed periodic cells with one molecule and no spin. The learned potential PET-MAD, with D3(BJ), proposed paths from each bond's roomiest sides, chose the bonds that DFT repeats, and chose the optimiser's steps. r²SCAN+rVV10 converged every minimum and saddle on its own forces at 400 eV, and relaxed down both sides of each saddle. Vibrations, and the energies that an outcome or a doubt quotes, are also at those settings. The other energies are single points at those structures, at 600 eV and with harder PAW datasets for most non-metals, in r²SCAN+rVV10, r²SCAN, rev-vdW-DF2 and PBE0-D3(BJ), of which the last three may prefer other structures. The top and the products were also tried as a triplet and with opposed spins, in r²SCAN+rVV10.", "cells": "The film is modelled by 6 periodic cells, with no surface, which were chosen from 8 for a low energy and a wide gap. First the learned potential PET-MAD-S 1.6 quenched them from the melt at a median of about 50 K/ps, with springs to keep hot anions from pairing. r²SCAN, in an earlier build of our DFT code, then aged each by keeping whichever of over 100 local disturbances lowered it, and r²SCAN+rVV10 relaxed it to zero stress. This record uses 3 of them, with their atoms relaxed again in VASP.", "atoms_in_a_cell": {"O": 72, "Ti": 36}, "check_against_measurements": "These reactions missed our check against the literature, which is thin, and covers only H₂O and H₂ at Si–O, Ge–O, Si–Si and Si–N. With zero-point energies, r²SCAN+rVV10's lowest energies of reaction were 0.5 to 1.6 eV under four measured enthalpies, in silica, a sodium silicate and amorphous silicon, with one sign right. That mean error of 1.1 eV, or 530% of their size, misses both our first mark of 35% and the looser 0.3 eV that replaced it. Looking afterwards, we found each measured value between our lowest and typical ones, so these quickly made cells' most strained bonds are probably weaker than those that such measurements see. Only two of three measured orders were right, as H₂ came out harder to free from silicon than from its nitride. Two barriers met their mark of 25% on average, which says little: H₂'s release from silicon was 36% too high, and SiO₂'s typical barrier for H₂O matched a value that a model only extrapolates from the growth of cracks.", "known_errors": "In 14 such reactions of small molecules, all four functionals put the top too low against CCSD(T), by 0.16 to 0.23 eV on average (12 to 18%). So their agreement doesn't bound the error, and a rate may be 10³ to 10⁴ times too high at 25 °C, though tunnelling would raise the true one. Their energies of reaction were 0.03 to 0.05 eV off (4 to 8%). At 26 bonds in films, none of them a sulphide or selenide, our second DFT code agreed in r²SCAN+rVV10 to about 0.01 eV (1 to 2%). So did a 2×2×2 mesh, but for In₂O₃ and silicon's Si–Si, where it was 0.05 to 0.08 eV higher (3 to 13%). The search can miss the molecule's lowest pose near a bond, which leaves a barrier too low. The rest is by the learned potential. In a cell twice as wide, tops moved by 0.05 eV on average (3%) and products by 0.08 eV (13%), mostly down. The choice of random bonds leaves a typical value unsure by about 0.2 eV (11% of a top, and 27% of an energy of reaction), and a lowest value depends on these cells' few most strained bonds. The search is less sure in a film with a metal. In three of six such cases, twice the effort found a top or products 0.3 to 0.4 eV lower (about half the lowest values' mean size). It moved medians by up to 0.4 eV (45% of their mean size) for H₂O, and by up to 1.9 eV (160%) for HBr in Al₂O₃, so a large molecule's typical values in a dense film mean little.", "definitions": "The molecule H–Y splits across one of the film's bonds M–X, to give M–Y and X–H. Here M is Ti, X is O, and Y is the molecule's O. At a metal, Y usually ends among several cations, of which M is only one and needn't be the nearest, so a film's different bonds can give much the same products. Energies over the free gas include the strain of making room in a cell of fixed volume, which a surface would spare, and which can outweigh the bonds' own energies in a dense film or for a large molecule. The molecule reacts alone, inside the film. A second molecule, a surface, a charge or a radical can lower the barrier greatly. Other reactions, as where H goes to an atom that isn't bonded to M, weren't searched, and may be easier or end lower. These products too may lie lower once they have moved further apart. The top is the path's highest saddle, and the barrier counts from the lowest minimum found before it, which is usually the intact molecule near the bond or bound to M. Its way through the film to that minimum isn't included, and may be the slower step. The potential also proposed other forms of the molecule and of the products near the path's two ends, and the ways between those and the path weren't followed. The energy of reaction is that of the products' lowest form found. Where the film relaxed lower once the gas was taken away, energies count from that. Rates are for one bond, by harmonic transition-state theory, with no tunnelling or back reaction. Only the molecule, M, X and X's own H vibrate, none more softly than 60 cm⁻¹. A prefactor goes with the barrier as given, and so holds the zero-point term. The rate at 1 bar is the rate once there times the chance that a molecule is there, in equilibrium with an ideal gas, and free energies have each gas at 1 bar. The film needn't last at these temperatures.", "search": "The cells have 608 such bonds. The potential searched 24 at random, and 24 more whose tops or products were their cell's lowest in a quicker look at the rest. At the random ones it found a saddle at 14, the molecule splitting at another bond first at 5, no path at 2, the molecule falling apart once it was put there at 2 and products that didn't last at 1. Those counts aren't DFT's. At each bond with a barrier the potential then tried eight more poses of the intact molecule, and any in which the film had moved far or settled was passed over. DFT relaxed the lowest if it looked likely to add at least 0.08 eV and a tenth to the barrier, beyond any lasting change of the film at the path's start. ", "summary_eV": {"the lowest top over the free gas": {"r²SCAN+rVV10": 0.05, "r²SCAN": 0.59, "rev-vdW-DF2": 0.31, "PBE0-D3(BJ)": 0.11, "note": "By the potential, the molecule splits at another bond first at 5 of 24 random bonds, so it may have easier ways to react. M and X stay bonded."}, "the lowest energy of reaction": {"r²SCAN+rVV10": -0.25, "r²SCAN": 0.3, "rev-vdW-DF2": 0.04, "PBE0-D3(BJ)": -0.12, "note": "M and X stay bonded. With the gas taken from the path's start, the film relaxes to a form 0.19 eV over its first, so energies over the bare film may be too high by as much, and the barrier off by as much."}, "a typical top over the free gas": {"r²SCAN+rVV10": 3.6, "r²SCAN": 4.14, "rev-vdW-DF2": 3.8, "PBE0-D3(BJ)": 3.63, "note": "It's over 3 bonds. M and X stay bonded at 3 of them. A doubt at one of them: The path's own end is only 0.06 eV under its top, so the way on to the products' lowest form may pass higher."}, "a typical barrier": {"note": "None is given at a metal, where it would mostly measure dragging a bound molecule from another cation to a crowded bond."}, "a typical energy of reaction": {"r²SCAN+rVV10": 2.56, "r²SCAN": 3.11, "rev-vdW-DF2": 2.79, "PBE0-D3(BJ)": 2.62, "note": "It's over 3 bonds. M and X stay bonded at 3 of them."}}, "methods_agree_on": {"the sign of the lowest energy of reaction": false, "the sign of a typical energy of reaction": true, "the order of the bonds' tops": true, "the order of their energies of reaction": false}, "bonds": [{"cell": 1, "atoms_M_and_X": [92, 3], "chosen_for": "being typical", "outcome": "The path has one saddle. The barrier counts from another minimum of the molecule's, which lies 0.77 eV under the path's start. With the rest of the film held, the reacting atoms have no unstable vibration at the top, so their softest stands in for it, and any rate is rougher. The products' lowest form is 1.16 eV under the path's own end. M and X stay bonded in the products.", "over_the_free_gas_and_the_bare_film_eV": {"before the top": {"r²SCAN+rVV10": 2.29, "r²SCAN": 2.84, "rev-vdW-DF2": 2.56, "PBE0-D3(BJ)": 2.25}, "top": {"r²SCAN+rVV10": 3.72, "r²SCAN": 4.28, "rev-vdW-DF2": 3.87, "PBE0-D3(BJ)": 3.89}, "products": {"r²SCAN+rVV10": 2.47, "r²SCAN": 3.04, "rev-vdW-DF2": 2.73, "PBE0-D3(BJ)": 2.56}}, "barrier_eV": {"r²SCAN+rVV10": 1.44, "r²SCAN": 1.44, "rev-vdW-DF2": 1.31, "PBE0-D3(BJ)": 1.64}, "r²SCAN+rVV10": {"zero-point_energies_to_add_eV": {"before the top": 0.18, "top": 0.11, "products": 0.13}, "bare_film": {"M's_neighbours_Å": "O 1.79, O 1.85, O 1.95, O 1.98, O 2.00, O 2.19", "X's_neighbours_Å": "Ti 1.88, Ti 1.95, Ti 2.03", "angles_at_X_from_M_degrees": [107, 135], "distances_Å": {"M–X": 1.95}, "Bader_charges": {"M": 2.33, "X": -1.19}, "gap_at_Γ_eV": {"r²SCAN+rVV10": 3.0, "PBE0-D3(BJ)": 4.96}}, "before the top": {"distances_Å": {"M–X": 2.11, "M–Y": 2.07, "Y–H": 1.02, "X–H": 2.44}, "Bader_charges": {"M": 2.33, "X": -1.19, "Y": -1.2, "H": 0.66}, "Y's_neighbours_Å": "H 1.02, C 1.41, Ti 2.07", "other_bonds_changed": {"made": {"O(X)–Ti": 1, "O–Ti": 1}, "parted": {"O–Ti": 1}}, "gap_at_Γ_eV": {"r²SCAN+rVV10": 2.96, "PBE0-D3(BJ)": 4.9}}, "top": {"distances_Å": {"M–X": 2.29, "M–Y": 2.11, "Y–H": 1.13, "X–H": 1.24}, "Bader_charges": {"M": 2.26, "X": -1.27, "Y": -1.23, "H": 0.63}, "other_bonds_changed": {"made": {"O(X)–Ti": 1, "O–Ti": 2, "Ti–O(Y)": 1}, "parted": {"O–Ti": 2}}, "gap_at_Γ_eV": {"r²SCAN+rVV10": 2.88, "PBE0-D3(BJ)": 4.82}}, "products": {"distances_Å": {"M–X": 2.28, "M–Y": 2.0, "Y–H": 2.95, "X–H": 1.01}, "Bader_charges": {"M": 2.32, "X": -1.29, "Y": -1.19, "H": 0.67}, "Y's_neighbours_Å": "C 1.39, Ti 2.00, Ti 2.02", "other_bonds_changed": {"made": {"O(X)–Ti": 1, "O–Ti": 2, "Ti–O(Y)": 1}, "parted": {"O(X)–Ti": 1, "O–Ti": 3}}, "gap_at_Γ_eV": {"r²SCAN+rVV10": 2.98, "PBE0-D3(BJ)": 4.93}}, "atoms_about_M_at_the_top_Å": "Ti(M) 0.00 0.00 0.00; O 1.20 0.47 -1.29; O -0.15 -1.81 -0.46; O 1.50 -0.58 1.02; O -0.20 0.98 1.81; O(Y) -1.05 1.79 -0.34; H(H) -1.49 1.06 -1.07; O -2.05 -0.23 0.73; O(X) -1.48 0.02 -1.74; H 0.00 1.94 -2.05; C -0.27 2.56 -1.22; Ti 0.88 -2.54 0.99; Ti -1.53 -0.36 2.50; H 0.66 2.84 -0.71; Ti -1.07 -2.09 -2.26; Ti -1.26 2.56 1.72; Ti -3.44 -0.26 -0.85; O -2.70 -2.06 -1.22; H -0.89 3.36 -1.53; Ti -1.85 0.61 -3.59; O 0.02 0.49 -4.21; O -1.12 4.19 0.42; O -1.80 -1.43 -3.89; O -1.42 2.40 -3.56; O -3.57 0.67 -2.72; O -3.15 3.11 1.34", "rates": {"25 °C": {"log10_prefactor_per_s": 13.9, "log10_rate_once_there_per_s": -10.4, "log10_rate_at_1_bar_per_s": -62.2, "its_range_over_the_methods": [-71.6, -62.2], "free_energy_of_reaction_eV": 3.19}, "400 °C": {"log10_prefactor_per_s": 13.4, "log10_rate_once_there_per_s": 2.7, "log10_rate_at_1_bar_per_s": -26.5, "its_range_over_the_methods": [-30.6, -26.5], "free_energy_of_reaction_eV": 3.99}, "900 °C": {"log10_prefactor_per_s": 13.3, "log10_rate_once_there_per_s": 7.1, "log10_rate_at_1_bar_per_s": -14.2, "its_range_over_the_methods": [-16.6, -14.2], "free_energy_of_reaction_eV": 5.01}}}, "doubts": ["Some of these results are doubtful; see the notes after them."], "notes_on_the_results": {"doubts": ["The path's own end is only 0.06 eV under its top, so the way on to the products' lowest form may pass higher."]}}, {"cell": 2, "atoms_M_and_X": [74, 43], "chosen_for": "low products", "outcome": "The path has one saddle. The barrier counts from another minimum of the molecule's, which lies 0.22 eV under the path's start. M and X stay bonded in the products.", "over_the_free_gas_and_the_bare_film_eV": {"before the top": {"r²SCAN+rVV10": -0.35, "r²SCAN": 0.21, "rev-vdW-DF2": -0.07, "PBE0-D3(BJ)": -0.22}, "top": {"r²SCAN+rVV10": 1.0, "r²SCAN": 1.56, "rev-vdW-DF2": 1.22, "PBE0-D3(BJ)": 1.14}, "products": {"r²SCAN+rVV10": -0.25, "r²SCAN": 0.3, "rev-vdW-DF2": 0.04, "PBE0-D3(BJ)": -0.12}}, "barrier_eV": {"r²SCAN+rVV10": 1.35, "r²SCAN": 1.35, "rev-vdW-DF2": 1.29, "PBE0-D3(BJ)": 1.36}, "r²SCAN+rVV10": {"zero-point_energies_to_add_eV": {"before the top": 0.12, "top": -0.01, "products": 0.09}, "top's_imaginary_wavenumber_with_the_rest_of_the_film_held_per_cm": 887, "bare_film": {"M's_neighbours_Å": "O 1.80, O 1.81, O 1.91, O 1.93, O 2.08", "X's_neighbours_Å": "Ti 1.77, Ti 1.93", "angles_at_X_from_M_degrees": [155], "distances_Å": {"M–X": 1.93}, "Bader_charges": {"M": 2.32, "X": -1.1}, "gap_at_Γ_eV": {"r²SCAN+rVV10": 3.0, "PBE0-D3(BJ)": 4.97}}, "before the top": {"distances_Å": {"M–X": 1.91, "M–Y": 2.37, "Y–H": 0.97, "X–H": 4.22}, "Bader_charges": {"M": 2.34, "X": -1.1, "Y": -1.2, "H": 0.65}, "Y's_neighbours_Å": "H 0.97, C 1.45, Ti 2.37, Ti 2.42", "other_bonds_changed": {"made": {"O–Ti": 3}, "parted": {"O–Ti": 2}}, "gap_at_Γ_eV": {"r²SCAN+rVV10": 2.84, "PBE0-D3(BJ)": 4.78}}, "top": {"distances_Å": {"M–X": 2.12, "M–Y": 2.12, "Y–H": 1.18, "X–H": 1.27}, "Bader_charges": {"M": 2.34, "X": -1.19, "Y": -1.23, "H": 0.63}, "other_bonds_changed": {"made": {"O–Ti": 2, "Ti–O(Y)": 1}, "parted": {"O–Ti": 2}}, "gap_at_Γ_eV": {"r²SCAN+rVV10": 2.84, "PBE0-D3(BJ)": 4.82}}, "products": {"distances_Å": {"M–X": 2.26, "M–Y": 1.99, "Y–H": 3.64, "X–H": 0.98}, "Bader_charges": {"M": 2.34, "X": -1.27, "Y": -1.16, "H": 0.66}, "Y's_neighbours_Å": "C 1.42, Ti 1.99, Ti 2.06", "other_bonds_changed": {"made": {"O–Ti": 3, "Ti–O(Y)": 1}, "parted": {"O–Ti": 2}}, "gap_at_Γ_eV": {"r²SCAN+rVV10": 2.54, "PBE0-D3(BJ)": 4.49}}, "atoms_about_M_at_the_top_Å": "Ti(M) 0.00 0.00 0.00; O -1.25 -1.32 -0.15; O -0.21 0.70 -1.68; O 1.43 -1.10 -0.45; O 0.67 -0.04 1.86; H(H) 0.11 2.05 0.44; O(Y) 1.22 1.70 0.32; O(X) -1.11 1.71 0.62; C 2.03 2.50 -0.53; Ti 1.73 1.43 2.45; H 1.43 2.93 -1.33; H 2.83 1.89 -0.94; Ti -2.29 2.23 1.89; O 0.73 2.97 2.25; O -3.00 0.63 2.31; H 2.45 3.32 0.05; O 3.45 1.16 2.08; O -1.46 4.20 2.06; O 0.24 4.91 -0.01; Ti 0.54 4.64 1.79", "rates": {"25 °C": {"log10_prefactor_per_s": 14.9, "log10_rate_once_there_per_s": -7.9, "log10_rate_at_1_bar_per_s": -13.4, "its_range_over_the_methods": [-22.8, -13.4], "free_energy_of_reaction_eV": 0.4}, "400 °C": {"log10_prefactor_per_s": 13.8, "log10_rate_once_there_per_s": 3.6, "log10_rate_at_1_bar_per_s": -4.1, "its_range_over_the_methods": [-8.3, -4.1], "free_energy_of_reaction_eV": 1.13}, "900 °C": {"log10_prefactor_per_s": 13.4, "log10_rate_once_there_per_s": 7.6, "log10_rate_at_1_bar_per_s": -0.8, "its_range_over_the_methods": [-3.1, -0.8], "free_energy_of_reaction_eV": 2.06}}}, "doubts": ["Some of these results are doubtful; see the notes after them."], "notes_on_the_results": {"doubts": ["With the gas taken from the path's start, the film relaxes to a form 0.19 eV over its first, so energies over the bare film may be too high by as much, and the barrier off by as much."]}}, {"cell": 2, "atoms_M_and_X": [74, 56], "chosen_for": "a low top", "outcome": "The path has one saddle. M and X stay bonded in the products.", "over_the_free_gas_and_the_bare_film_eV": {"top": {"r²SCAN+rVV10": 0.05, "r²SCAN": 0.59, "rev-vdW-DF2": 0.31, "PBE0-D3(BJ)": 0.11}, "products": {"r²SCAN+rVV10": -0.21, "r²SCAN": 0.34, "rev-vdW-DF2": 0.09, "PBE0-D3(BJ)": -0.14}}, "r²SCAN+rVV10": {"zero-point_energies_to_add_eV": {"before the top": 0.13, "top": -0.01, "products": 0.08}, "top's_imaginary_wavenumber_with_the_rest_of_the_film_held_per_cm": 432, "bare_film": {"M's_neighbours_Å": "O 1.80, O 1.81, O 1.91, O 1.93, O 2.08", "X's_neighbours_Å": "Ti 1.70, Ti 2.08", "angles_at_X_from_M_degrees": [143], "distances_Å": {"M–X": 2.08}, "Bader_charges": {"M": 2.32, "X": -1.04}, "gap_at_Γ_eV": {"r²SCAN+rVV10": 3.0, "PBE0-D3(BJ)": 4.97}}, "before the top": {"distances_Å": {"M–X": 2.11, "M–Y": 2.36, "Y–H": 0.97, "X–H": 2.08}, "Bader_charges": {"M": 2.33, "X": -1.06, "Y": -1.21, "H": 0.65}, "Y's_neighbours_Å": "H 0.97, C 1.45, Ti 2.36, Ti 2.42", "gap_at_Γ_eV": {"r²SCAN+rVV10": 2.97, "PBE0-D3(BJ)": 4.93}}, "top": {"distances_Å": {"M–X": 2.38, "M–Y": 2.22, "Y–H": 1.18, "X–H": 1.22}, "Bader_charges": {"M": 2.31, "X": -1.12, "Y": -1.2, "H": 0.64}, "other_bonds_changed": {"made": {"Ti–O(Y)": 1}}, "gap_at_Γ_eV": {"r²SCAN+rVV10": 2.93, "PBE0-D3(BJ)": 4.89}}, "products": {"distances_Å": {"M–X": 2.31, "M–Y": 2.03, "Y–H": 2.65, "X–H": 0.99}, "Bader_charges": {"M": 2.34, "X": -1.23, "Y": -1.16, "H": 0.66}, "Y's_neighbours_Å": "C 1.41, Ti 2.03, Ti 2.05", "other_bonds_changed": {"made": {"Ti–O(Y)": 1}}, "gap_at_Γ_eV": {"r²SCAN+rVV10": 2.47, "PBE0-D3(BJ)": 4.44}}, "atoms_about_M_at_the_top_Å": "Ti(M) 0.00 0.00 0.00; O 0.13 0.51 -1.74; O -0.88 -1.57 -0.28; O -1.33 1.13 0.61; O 0.88 -0.33 1.70; O(Y) 2.05 0.87 0.04; H(H) 2.24 -0.23 -0.35; O(X) 1.85 -1.35 -0.63; H 1.40 2.46 -1.12; O 1.02 2.40 1.65; C 2.33 2.02 -0.76; Ti 2.15 1.06 2.22; O 0.52 -2.09 -2.89; H 2.98 1.74 -1.59; Ti 2.39 -2.22 -2.05; H 2.85 2.75 -0.14; O 2.83 -1.98 1.97; O 2.88 -0.39 -2.95; O 3.92 0.82 1.92; O 4.19 -2.60 -1.62", "rates": {"25 °C": {"log10_prefactor_per_s": 14.9, "log10_rate_at_1_bar_per_s": 2.3, "its_range_over_the_methods": [-6.8, 2.3], "free_energy_of_reaction_eV": 0.44}, "400 °C": {"log10_prefactor_per_s": 13.7, "log10_rate_at_1_bar_per_s": 2.6, "its_range_over_the_methods": [-1.4, 2.6], "free_energy_of_reaction_eV": 1.18}, "900 °C": {"log10_prefactor_per_s": 13.3, "log10_rate_at_1_bar_per_s": 3.0, "its_range_over_the_methods": [0.6, 3.0], "free_energy_of_reaction_eV": 2.12}}}}, {"cell": 2, "atoms_M_and_X": [83, 20], "chosen_for": "a low top", "outcome": "The path has one saddle.", "over_the_free_gas_and_the_bare_film_eV": {"before the top": {"r²SCAN+rVV10": -0.11, "r²SCAN": 0.44, "rev-vdW-DF2": 0.16, "PBE0-D3(BJ)": -0.08}, "top": {"r²SCAN+rVV10": 0.18, "r²SCAN": 0.73, "rev-vdW-DF2": 0.46, "PBE0-D3(BJ)": 0.19}, "products": {"r²SCAN+rVV10": 0.01, "r²SCAN": 0.53, "rev-vdW-DF2": 0.32, "PBE0-D3(BJ)": -0.1}}, "barrier_eV": {"r²SCAN+rVV10": 0.3, "r²SCAN": 0.29, "rev-vdW-DF2": 0.3, "PBE0-D3(BJ)": 0.27}, "r²SCAN+rVV10": {"zero-point_energies_to_add_eV": {"before the top": 0.13, "top": 0.1, "products": 0.09}, "top's_imaginary_wavenumber_with_the_rest_of_the_film_held_per_cm": 55, "bare_film": {"M's_neighbours_Å": "O 1.84, O 1.88, O 1.97, O 1.97, O 1.99, O 2.20", "X's_neighbours_Å": "Ti 1.84, Ti 1.93", "angles_at_X_from_M_degrees": [101], "distances_Å": {"M–X": 1.84}, "Bader_charges": {"M": 2.3, "X": -1.14}, "gap_at_Γ_eV": {"r²SCAN+rVV10": 3.0, "PBE0-D3(BJ)": 4.97}}, "before the top": {"distances_Å": {"M–X": 1.98, "M–Y": 2.11, "Y–H": 0.98, "X–H": 2.4}, "Bader_charges": {"M": 2.32, "X": -1.12, "Y": -1.17, "H": 0.65}, "Y's_neighbours_Å": "H 0.98, C 1.45, Ti 2.11", "other_bonds_changed": {"parted": {"O–Ti": 1}}, "gap_at_Γ_eV": {"r²SCAN+rVV10": 2.97, "PBE0-D3(BJ)": 4.95}}, "top": {"distances_Å": {"M–X": 2.62, "M–Y": 2.05, "Y–H": 0.98, "X–H": 1.62}, "Bader_charges": {"M": 2.31, "X": -1.17, "Y": -1.18, "H": 0.66}, "other_bonds_changed": {"parted": {"O–Ti": 1}}, "gap_at_Γ_eV": {"r²SCAN+rVV10": 3.02, "PBE0-D3(BJ)": 4.99}}, "products": {"distances_Å": {"M–X": 3.24, "M–Y": 1.83, "Y–H": 1.41, "X–H": 1.02}, "Bader_charges": {"M": 2.31, "X": -1.3, "Y": -1.12, "H": 0.65}, "Y's_neighbours_Å": "C 1.42, Ti 1.83", "other_bonds_changed": {"made": {"O–Ti": 1}, "parted": {"O–Ti": 1}}, "gap_at_Γ_eV": {"r²SCAN+rVV10": 3.03, "PBE0-D3(BJ)": 5.0}}, "atoms_about_M_at_the_top_Å": "Ti(M) 0.00 0.00 0.00; O -1.37 1.27 0.20; O 0.89 0.82 -1.46; O 1.82 -0.71 0.21; O -0.60 -0.42 1.84; O(Y) -1.66 -0.85 -0.84; O 0.89 1.49 1.24; H(H) -1.31 -1.71 -1.15; O(X) 0.13 -2.43 -0.96; H -2.61 -0.54 0.95; Ti -1.14 1.51 2.21; C -2.78 -1.09 0.04; Ti 1.63 -2.60 -0.06; H -2.82 -2.16 0.26; H -3.70 -0.74 -0.43; O 2.89 -2.27 -1.38; O -1.11 -1.85 -3.63; Ti -0.52 -3.70 -2.73; O 1.18 -2.97 -3.44; O -3.58 -1.51 -2.65; O 1.72 -4.40 0.37; O -2.45 -3.91 -1.82; O 0.37 -4.99 -1.86", "rates": {"25 °C": {"log10_prefactor_per_s": 13.2, "log10_rate_once_there_per_s": 8.1, "log10_rate_at_1_bar_per_s": -1.7, "its_range_over_the_methods": [-10.8, -1.7], "free_energy_of_reaction_eV": 0.66}, "400 °C": {"log10_prefactor_per_s": 13.1, "log10_rate_once_there_per_s": 10.9, "log10_rate_at_1_bar_per_s": 1.0, "its_range_over_the_methods": [-3.0, 1.0], "free_energy_of_reaction_eV": 1.41}, "900 °C": {"log10_prefactor_per_s": 13.1, "log10_rate_once_there_per_s": 11.8, "log10_rate_at_1_bar_per_s": 2.1, "its_range_over_the_methods": [-0.2, 2.1], "free_energy_of_reaction_eV": 2.37}}}, "doubts": ["Some of these results are doubtful; see the notes after them."], "notes_on_the_results": {"doubts": ["With the gas taken from the path's start, the film relaxes to a form 0.10 eV over its first, so energies over the bare film may be too high by as much, and the barrier off by as much."]}}, {"cell": 2, "atoms_M_and_X": [93, 33], "chosen_for": "being typical", "outcome": "The path has one saddle. The barrier counts from another minimum of the molecule's, which lies 3.07 eV under the path's start. That minimum was found close by in another search, which may not be among these runs. The molecule rests on another atom than M, and the barrier includes its move from there, where it may split more easily. With the rest of the film held, the reacting atoms have no unstable vibration at the top, so their softest stands in for it, and any rate is rougher. The products' lowest form is 0.90 eV under the path's own end. M and X stay bonded in the products.", "over_the_free_gas_and_the_bare_film_eV": {"top": {"r²SCAN+rVV10": 3.75, "r²SCAN": 4.3, "rev-vdW-DF2": 3.93, "PBE0-D3(BJ)": 3.85}, "products": {"r²SCAN+rVV10": 2.48, "r²SCAN": 3.06, "rev-vdW-DF2": 2.59, "PBE0-D3(BJ)": 2.82}}, "barrier_eV": {"r²SCAN+rVV10": 3.91, "r²SCAN": 3.91, "rev-vdW-DF2": 3.81, "PBE0-D3(BJ)": 3.96}, "r²SCAN+rVV10": {"zero-point_energies_to_add_eV": {"before the top": 0.13, "top": 0.09, "products": 0.14}, "bare_film": {"M's_neighbours_Å": "O 1.82, O 1.89, O 1.96, O 2.00, O 2.02, O 2.11", "X's_neighbours_Å": "Ti 1.96, Ti 1.97, Ti 1.99", "angles_at_X_from_M_degrees": [99, 102], "distances_Å": {"M–X": 1.96}, "Bader_charges": {"M": 2.3, "X": -1.17}, "gap_at_Γ_eV": {"r²SCAN+rVV10": 3.0, "PBE0-D3(BJ)": 4.97}}, "before the top": {"distances_Å": {"M–X": 1.96, "M–Y": 5.77, "Y–H": 0.97, "X–H": 5.14}, "Bader_charges": {"M": 2.3, "X": -1.17, "Y": -1.21, "H": 0.65}, "Y's_neighbours_Å": "H 0.97, C 1.45, Ti 2.36, Ti 2.42", "other_bonds_changed": {"made": {"Ti–O(Y)": 1}}, "gap_at_Γ_eV": {"r²SCAN+rVV10": 2.97, "PBE0-D3(BJ)": 4.93}}, "top": {"distances_Å": {"M–X": 2.18, "M–Y": 1.96, "Y–H": 1.53, "X–H": 1.01}, "Bader_charges": {"M": 2.3, "X": -1.3, "Y": -1.14, "H": 0.66}, "other_bonds_changed": {"made": {"O–Ti": 2}, "parted": {"O–Ti": 2}}, "gap_at_Γ_eV": {"r²SCAN+rVV10": 2.52, "PBE0-D3(BJ)": 4.46}}, "products": {"distances_Å": {"M–X": 2.26, "M–Y": 2.08, "Y–H": 3.52, "X–H": 1.01}, "Bader_charges": {"M": 2.33, "X": -1.31, "Y": -1.19, "H": 0.67}, "Y's_neighbours_Å": "C 1.42, Ti 2.08, Ti 2.09, Ti 2.28", "other_bonds_changed": {"made": {"O–Ti": 6, "Ti–O(Y)": 2}, "parted": {"O–Ti": 5}}, "gap_at_Γ_eV": {"r²SCAN+rVV10": 2.78, "PBE0-D3(BJ)": 4.75}}, "atoms_about_M_at_the_top_Å": "Ti(M) 0.00 0.00 0.00; O 1.64 0.60 -0.60; O -0.40 -0.50 -1.84; O(Y) 1.20 -0.89 1.26; O -0.50 -1.98 0.10; O 0.58 1.71 0.98; O -1.68 1.21 0.10; O(X) -1.00 -0.47 1.87; H(H) -0.03 -0.58 2.11; C 2.35 -0.31 1.69; H 2.08 0.66 2.13; Ti -1.65 -2.35 1.43; Ti -2.82 0.39 1.64; H 3.17 -0.26 0.96; O -3.20 -1.36 1.15; O -1.85 1.89 2.67; H 2.76 -0.84 2.55; O 3.17 -2.58 0.88; O 1.42 -2.46 3.34; O -1.58 -2.28 3.55; O -0.57 -0.04 4.49; Ti 0.30 -1.80 4.52; O -3.28 0.19 3.64", "rates": {"25 °C": {"log10_prefactor_per_s": 13.1, "log10_rate_at_1_bar_per_s": -62.1, "its_range_over_the_methods": [-71.4, -62.1], "free_energy_of_reaction_eV": 3.21}, "400 °C": {"log10_prefactor_per_s": 12.6, "log10_rate_at_1_bar_per_s": -26.2, "its_range_over_the_methods": [-30.3, -26.2], "free_energy_of_reaction_eV": 4.0}, "900 °C": {"log10_prefactor_per_s": 12.4, "log10_rate_at_1_bar_per_s": -13.9, "its_range_over_the_methods": [-16.2, -13.9], "free_energy_of_reaction_eV": 5.03}}}}, {"cell": 2, "atoms_M_and_X": [106, 68], "chosen_for": "being typical", "outcome": "The path has one saddle. The barrier counts from another minimum of the molecule's, which lies 1.17 eV under the path's start. The molecule rests on another atom than M, and the barrier includes its move from there, where it may split more easily. The products' lowest form is 0.15 eV under the path's own end. M and X stay bonded in the products.", "over_the_free_gas_and_the_bare_film_eV": {"before the top": {"r²SCAN+rVV10": 1.53, "r²SCAN": 2.08, "rev-vdW-DF2": 1.83, "PBE0-D3(BJ)": 1.47}, "top": {"r²SCAN+rVV10": 3.31, "r²SCAN": 3.84, "rev-vdW-DF2": 3.61, "PBE0-D3(BJ)": 3.15}, "products": {"r²SCAN+rVV10": 2.71, "r²SCAN": 3.23, "rev-vdW-DF2": 3.05, "PBE0-D3(BJ)": 2.5}}, "barrier_eV": {"r²SCAN+rVV10": 1.78, "r²SCAN": 1.76, "rev-vdW-DF2": 1.78, "PBE0-D3(BJ)": 1.67}, "r²SCAN+rVV10": {"zero-point_energies_to_add_eV": {"before the top": 0.11, "top": 0.04, "products": 0.13}, "top's_imaginary_wavenumber_with_the_rest_of_the_film_held_per_cm": 889, "bare_film": {"M's_neighbours_Å": "O 1.85, O 1.92, O 1.94, O 1.97, O 1.97, O 2.03", "X's_neighbours_Å": "Ti 1.83, Ti 1.97, Ti 2.02", "angles_at_X_from_M_degrees": [102, 145], "distances_Å": {"M–X": 1.97}, "Bader_charges": {"M": 2.37, "X": -1.15}, "gap_at_Γ_eV": {"r²SCAN+rVV10": 3.0, "PBE0-D3(BJ)": 4.97}}, "before the top": {"distances_Å": {"M–X": 1.99, "M–Y": 4.57, "Y–H": 1.09, "X–H": 5.04}, "Bader_charges": {"M": 2.36, "X": -1.14, "Y": -1.23, "H": 0.65}, "Y's_neighbours_Å": "H 1.09, C 1.39, Ti 2.02", "other_bonds_changed": {"made": {"Ti–C": 1, "Ti–O(Y)": 1}}, "gap_at_Γ_eV": {"r²SCAN+rVV10": 2.85, "PBE0-D3(BJ)": 4.82}}, "top": {"distances_Å": {"M–X": 2.05, "M–Y": 2.13, "Y–H": 1.14, "X–H": 1.3}, "Bader_charges": {"M": 2.28, "X": -1.22, "Y": -1.22, "H": 0.65}, "other_bonds_changed": {"made": {"O–Ti(M)": 1, "O–Ti": 2, "Ti–O(Y)": 1}, "parted": {"O–Ti": 2, "O–Ti(M)": 1}}, "gap_at_Γ_eV": {"r²SCAN+rVV10": 2.73, "PBE0-D3(BJ)": 4.66}}, "products": {"distances_Å": {"M–X": 2.1, "M–Y": 1.95, "Y–H": 2.27, "X–H": 1.03}, "Bader_charges": {"M": 2.33, "X": -1.27, "Y": -1.19, "H": 0.64}, "Y's_neighbours_Å": "C 1.40, Ti 1.95, Ti 2.07", "other_bonds_changed": {"made": {"O–Ti": 2, "Ti–O(Y)": 1}, "parted": {"O–Ti": 2, "O–Ti(M)": 1}}, "gap_at_Γ_eV": {"r²SCAN+rVV10": 2.67, "PBE0-D3(BJ)": 4.63}}, "atoms_about_M_at_the_top_Å": "Ti(M) 0.00 0.00 0.00; O 0.54 1.41 0.89; O -1.87 0.18 -0.11; O 1.44 -0.70 -1.17; O(X) -0.30 -1.96 0.53; O -0.40 0.78 -1.88; O(Y) 1.56 -0.82 1.20; H(H) 0.77 -1.63 1.18; O -0.99 -0.35 2.27; Ti 1.18 0.23 -2.66; C 2.13 -0.16 2.29; H 1.32 0.00 3.01; H 2.62 0.74 1.92; Ti 3.04 -1.48 -0.07; Ti -0.57 -3.52 -0.55; Ti -1.28 -2.38 2.42; O -2.82 -1.81 1.51; O 1.12 -3.32 -1.26; O 3.75 0.30 -0.24; O 2.49 -3.06 0.96; H 2.92 -0.77 2.74; O 0.55 -2.69 3.09; O -1.13 -4.04 1.36; O 4.37 -1.65 1.22; Ti 2.01 -3.74 2.46", "rates": {"25 °C": {"log10_prefactor_per_s": 13.9, "log10_rate_once_there_per_s": -16.2, "log10_rate_at_1_bar_per_s": -53.9, "its_range_over_the_methods": [-62.9, -51.1], "free_energy_of_reaction_eV": 3.42}, "400 °C": {"log10_prefactor_per_s": 13.5, "log10_rate_once_there_per_s": 0.2, "log10_rate_at_1_bar_per_s": -22.7, "its_range_over_the_methods": [-26.6, -21.4], "free_energy_of_reaction_eV": 4.22}, "900 °C": {"log10_prefactor_per_s": 13.5, "log10_rate_once_there_per_s": 5.8, "log10_rate_at_1_bar_per_s": -11.9, "its_range_over_the_methods": [-14.1, -11.1], "free_energy_of_reaction_eV": 5.25}}}}], "run_times": ["r²SCAN+rVV10 relaxation of the film alone, in VASP, 3 runs (108 atoms): 407 to 551 s each on 16 vCPUs (AMD EPYC, Intel Xeon).", "a search for the reaction's paths with the learned potential PET-MAD and D3(BJ), 3 runs (114 atoms): 7,343 to 17,573 s each on 8 vCPUs (AMD EPYC, Intel Xeon).", "r²SCAN+rVV10 search for the saddle and its two sides, in VASP, with the learned potential PET-MAD choosing the steps, 6 runs (114 atoms): 2,873 to 5,659 s each on 16 vCPUs (AMD EPYC, Intel Xeon).", "r²SCAN+rVV10 relaxation of the products, in VASP, with the learned potential PET-MAD choosing the steps, 6 runs (114 atoms): 447 to 707 s each on 16 vCPUs (AMD EPYC, Intel Xeon).", "r²SCAN+rVV10 relaxation of the film once the gas is taken out, in VASP, with the learned potential PET-MAD choosing the steps, 7 runs (108 atoms): 609 to 2,054 s each on 16 vCPUs (AMD EPYC, Intel Xeon).", "a search for the molecule's other poses with the learned potential PET-MAD and D3(BJ), 6 runs (114 atoms): 106 to 185 s each on 4 vCPUs (AMD EPYC, Intel Xeon).", "single points in r²SCAN+rVV10, then rev-vdW-DF2, then r²SCAN, then PBE0-D3(BJ), in VASP, 20 runs (6 to 114 atoms): 226 to 9,515 s each on 16 vCPUs (AMD EPYC, Intel Xeon).", "r²SCAN+rVV10 vibrations of the reacting atoms, by finite differences, in VASP, 24 runs (108 to 114 atoms): 936 to 12,014 s each on 16 vCPUs (AMD EPYC, Intel Xeon).", "r²SCAN+rVV10 single points with no spin, opposed spins and as a triplet, in VASP, 12 runs (114 atoms): 966 to 2,873 s each on 16 vCPUs (AMD EPYC, Intel Xeon).", "r²SCAN+rVV10 relaxation of the intact molecule, in VASP, with the learned potential PET-MAD choosing the steps (114 atoms): 267 s on 16 vCPUs (AMD EPYC).", "r²SCAN+rVV10 relaxation and vibrations of the free gas, in VASP (6 atoms): 964 s on 16 vCPUs (AMD EPYC)."]}